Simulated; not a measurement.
{"formula": "Sb2Se3", "space_group": "Pnma", "property": "point defect", "of": {"defect": "Zn on Sb's site", "site": ["Sb", "4c", 0.0302, 0.25, 0.1709]}, "method": {"name": "DD-RSH-CAM supercell at one k-point, with the atoms relaxed from where r²SCAN+rVV10 left them after a search in PBEsol, and corrected for its size, with r²SCAN+rVV10's changes of energy in a larger supercell of 120 atoms", "program": "VASP 6.6.1, with our DFT code for the band gap and the permittivities, and pydefect 0.10.1 for the correction", "known_error": "Four deep acceptors' levels were 0.4 to 1.2 eV deeper than measured; those tests had no larger supercell and no relaxation in the hybrid. This method failed a later check on impurities of many sorts, though it would have passed without the cases in Ge. It missed 6 of 24 measured levels, and we allowed at most a fifth. With each missed one put at a band edge, it was off by 19% of the gap on average, and a guess of mid-gap by 28%. That leaves out 82 more, which it hadn't settled or hadn't been run for. Of the 17 in hosts other than Ge it missed 3, and was off by 14%, against that guess's 25%."}, "notes": ["This Zn has no valence electron left to give once the defect's charge is −1, so at +1 the further holes are on the host's atoms. Only the nearest neighbours are listed, so longer bonds may be left out. An element's sites are numbered in the order in which the structure lists them.", "The remaining notes are on the crystal's structure and ground state.", "Without spin–orbit coupling, a narrow gap in r²SCAN+rVV10 of a compound of Sb, Te, Hg or Tl can be too wide as well as too narrow."], "values": {"host_band_gap_eV": 1.38, "stable_charges": [1, -1], "transition_levels": [{"charges": "+1/-1", "above_valence_band_eV": 0.46, "below_conduction_band_eV": 0.93}]}, "structure": {"cell": {"a": 12.011, "b": 3.989, "c": 11.603}, "sites": [["Sb", "4c", 0.0302, 0.25, 0.1709], ["Sb", "4c", 0.3552, 0.25, 0.9615], ["Se", "4c", 0.0531, 0.25, 0.6287], ["Se", "4c", 0.2104, 0.25, 0.306], ["Se", "4c", 0.3721, 0.25, 0.5542]], "relaxed_in": "r²SCAN+rVV10", "starting_structure": "a measured one from the Crystallography Open Database"}, "ground_state": {"method": "r²SCAN+rVV10", "program": "our DFT code", "energy_above_hull_meV_per_atom": 0, "magnetic_order": "none"}, "notes_on_the_results": {"notes": ["Charges from +1 to −1 were calculated, in a supercell of 60 atoms whose images lie 11.6 Å apart. There, at one mean-value k-point, away from Γ, VASP relaxed 40 defect structures with PBEsol, and then, with r²SCAN+rVV10, the best at each charge that the defect held. A relaxation stops, often at its first step in the second functional, once it is predicted to gain under 4 meV more in the first or 8 meV in the second, and that gain is counted. One that runs out of steps may have up to 50 meV left. The size correction (after Kumagai and Oba) uses a static permittivity of 13 to 111 by axis. Each of two sites of Sb had its own search through the charges. The numbers here are for the site Sb1, on which the defect costs least in r²SCAN+rVV10, to within 0.05 eV, at a charge of +1.", "VASP then relaxed the perfect cell and three of the defect's structures in DD-RSH-CAM, on the same lattice but without dispersion forces. The perfect cell's atoms moved by up to 0.07 Å, which gained 0.55 eV, and the defect's structures were given the same moves beforehand. The valence-band top is the perfect cell's highest level, moved by r²SCAN's step from its k-point to the true top. The gap of 1.38 eV is DD-RSH-CAM's by our DFT code on r²SCAN's structure, plus the 0.04 eV by which relaxing widened it at the cell's k-point. These values leave out spin–orbit coupling, which narrows the ground state's gap by 0.08 eV. DD-RSH-CAM's share of exact exchange falls from 100% at short range to 7% at long range, which is the inverse of the crystal's electronic permittivity, and is half way between at 0.4 Å.", "With r²SCAN+rVV10, VASP also relaxed the states that are stable or nearly so in a larger supercell, of 120 atoms whose images lie 16.7 Å apart, and corrected them likewise. That changed their energies by −0.03 eV at +1, +0.02 eV at 0 and 0.00 eV at −1. DD-RSH-CAM wasn't run in that cell, and its energies at those charges are given the same changes.", "As the Fermi level rises through the gap, the defect's charge goes from +1 to −1. (+1/−1) lies 0.46 eV above the valence-band top and 0.93 eV below the conduction-band bottom. It takes more than one electron at once (negative U), and there the charge 0 lies 0.45 eV higher by a hydrogen-like estimate.", "Counting from the valence-band top, the study from r²SCAN+rVV10's energies, in HSE06's gap of 1.4 eV, has (+1/−1) at 0.32 eV. That puts (+1/−1) 1.09 eV below HSE06's conduction-band bottom.", "At a charge of −1, it has 4 Se at 2.50 to 2.69 Å, where Sb had 3 Se at 2.61 to 2.65 Å, and lies 0.8 Å off the site. At a charge of +1, it has 4 Se at 2.39 to 2.53 Å, where Sb had 3 Se at 2.61 to 2.65 Å, and lies 0.6 Å off the site, and one Se atom has moved 1.7 Å off its site, and two Se have formed a bond of 2.33 Å.", "The defect's own relaxation in DD-RSH-CAM gained 0.33 eV at +1, 0.09 eV at 0 and 0.04 eV at −1.", "The levels on the other site are only for information, and are from r²SCAN+rVV10's energies in the first supercell, counted from HSE06's valence-band top. On Sb2 it costs 0.06 eV more in mid-gap, and has (+1/−1) at 0.30 eV.", "The functionals r²SCAN+rVV10, HSE06 and DD-RSH-CAM agree that this defect can turn positive (a donor level) or negative (an acceptor level), and that it is stable at a charge of +1 and −1. A level counts here however deep it is, and needn't dope the crystal. The one level that can be compared is (+1/−1): r²SCAN+rVV10, HSE06 and DD-RSH-CAM put it 23%, 32% and 33% of the way up their gaps, and differ by 10% of the gap. These results aren't independent: each hybrid starts from r²SCAN+rVV10's structures and spins and tries no other charge, and r²SCAN+rVV10 takes HSE06's band edges.", "Across a series of dopants on Sb's site in this crystal, r²SCAN+rVV10, HSE06 and DD-RSH-CAM mostly agree on the trend of the levels that all three give as values. Among 8 dopants, 13 pairs of those levels have the same charges and lie at least 5% of the gap apart in some functional, and all three put 12 of these pairs in the same order. That leaves out any level that one of them doesn't settle, on which they may agree less. On whether a dopant can turn positive, negative, both or neither anywhere in the gap, they agree for 10 of the 10 whose stable charges all three give."]}, "run_times": {"this_property": ["Our DFT code, r²SCAN DFPT permittivity and Born charges with their ground state (20 atoms, 40 k-points, 240-point k-mesh for the density and further k-points of its own for the field's response): 6.2 min on 16 vCPUs (AMD EPYC).", "Our DFT code, RPA@r²SCAN dielectric matrix at one q-point with its ground state (20 atoms, 2 k-points, 2,319 empty bands, 100 eV screening cutoff): 1.7 min on 16 vCPUs (AMD EPYC).", "Our DFT code, DD-RSH-CAM single point (20 atoms, 32 k-points): 3.4 min on 32 vCPUs (AMD EPYC).", "Our DFT code, DD-RSH-CAM's screened stand-in single point with band energies (20 atoms, 32 k-points, bands at 4 k-points): 4.3 min on 32 vCPUs (AMD EPYC).", "Our DFT code, r²SCAN single point (20 atoms, 20 k-points): 16 s on 4 vCPUs (AMD EPYC).", "Our DFT code, r²SCAN single point (20 atoms, 84 k-points): 13 s on 16 vCPUs (AMD EPYC).", "Our DFT code, r²SCAN single point with band energies, 3 runs (20 atoms, 20 k-points): from 10 s (bands at 41 k-points) to 18 s (bands at 59 k-points) on 16 vCPUs (AMD EPYC), summing to 44 s.", "Our DFT code, r²SCAN single point with band energies (20 atoms, 32 k-points, bands at 4 k-points): 24 s on 4 vCPUs (AMD EPYC).", "Our DFT code, HSE06 single point with band energies (20 atoms, 32 k-points, bands at 4 k-points): 4.3 min on 32 vCPUs (AMD EPYC).", "Our DFT code, r²SCAN DFPT Γ-point phonons, permittivity and Born charges with their ground state (20 atoms, 40 k-points, 240-point k-mesh for the density and further k-points of its own for the field's response): 8.1 min on 16 vCPUs (AMD EPYC).", "Our DFT code, r²SCAN DFPT Γ-point phonons with their ground state (20 atoms, 162 k-points): 3.9 min on 16 vCPUs (AMD EPYC).", "pydefect, finite-size charge corrections, 39 runs: 2 to 5 s each on 4 vCPUs, summing to 2.0 min.", "Its runs, timed or not, include those on the perfect crystal, and the semilocal search for the defect's structures."]}}